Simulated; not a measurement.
{"material": "HfO2 with Gd on 6.25% of the cation sites and compensating vacancies on 1.56% of the O sites, as a (001) film at -1% biaxial strain", "wanted": "its permittivity, stiffness and piezoelectric constants", "series": ["Fluorite oxides with 2 Gd on cation sites and 1 anion vacancy, in a cell of 32 formula units, as a (001) film at -1% strain: the host changes", "HfO2 with 2 X on cation sites and 1 anion vacancy, in a cell of 32 formula units, as a (001) film at -1% strain: the element X changes", "HfO2 with 2 Gd on cation sites and 1 anion vacancy, in a cell of 32 formula units, as a (001) film: the strain changes"], "method": "Plane-wave PAW DFT in our DFT code, at 0 K, in a neutral periodic cell of 32 formula units, Hf30Gd2O63, with a smooth cutoff centred at 570 eV (510 in HSE06). Structures were searched with the learned potential PET-MAD, and relaxed on the forces of r²SCAN+rVV10. The cations are in one fixed quasi-random arrangement. Vacancies and guest anions are on the lowest sites that a search of each stress-free phase found. The search for the tetragonal phase leans against forms in which Hf and Zr lose their eighth bond, so such a form can lie lower. The film is a bulk cell with no surfaces, whose plane is held at this strain from the same composition's stress-free polar phase (positive is tensile). It can stretch and shear out of that plane. The other phases are clamped to that plane, each in the lowest of the orientations that fit it best. One that wasn't found may last in an orientation that fits less well. The 4f shell of Gd is held in the core. Values in r²SCAN, PBEsol and LDA are each relaxed again in that functional, on its own lattice. Gaps are between the last filled and the first empty level on four k-points that include Γ, after a search for lower electronic states, and HSE06's are on the r²SCAN+rVV10 structures. Optical permittivities and Born charges are by perturbation theory, on k-points that our DFT code refines. The ions' harmonic response, the stiffness and the Berry phases are by finite differences on the k-point (¼, ¼, ¼).", "definitions": "Permittivities are relative and at fixed strain, stiffnesses are at fixed field, and piezoelectric constants are the proper ones. All are those of one domain, with no part from moving walls, hopping defects or a change of phase. Axes 1, 2 and 3 are x, y and z, which lie along or near each cell's a, b and c. In the polar phase a is the long axis, and c points along the polarisation as counted from the fluorite structure. The tetragonal phase has a cell like the fluorite's, and its fourfold axis is that of its largest shift, which is usually a. d33f is along the normal of the film, with the plane across it clamped. A mean is a third of the trace. Stiffnesses are the slopes of the stress in the strained state, and C13 is that of σ3. The effective polar frequency is that at which one vibration with all the Born charges' strength would give the ions' part of the permittivity. The shifts are means along axis 3, for a field or a strain along it, and linearity is tested only there. Coordinations are Hoppe's effective ones.", "known_errors": ["Mean errors of r²SCAN+rVV10 against measurements at room temperature, with marks that were set beforehand: monoclinic and polar fluorites' static permittivity, 17% on 4 values (mark 25%); bulk yttria-stabilised zirconia's static permittivity, 21% on 4 values (mark 20%) and 44% on 1 change with doping, which misses; doped tetragonal and cubic films' static permittivity, 41% on 6 values (mark 25%), which misses; yttria-stabilised zirconia's optical permittivity, 9% on 1 value (mark 10%).", "For HfO2 and its alloys alone, the sizes were off by these amounts: static permittivity −31 to +145% (8 values).", "For ZrO2 and its alloys alone, the sizes were off by these amounts: static permittivity −11 to +27% (6 values); optical permittivity +9% (1 value).", "Laboratories differ by up to about half on these permittivities. Stiffnesses, piezoelectric constants, strained films and uncompensated vacancies weren't checked against measurements.", "Against denser k-meshes, in one or two doped cells, the semilocal permittivities, stiffnesses and e33 moved by 0.2% at most, and the shears' e by under 2%, but the one k-point splits tetragonal HfO2's two equal principal values by up to 6%.", "In 16 polar cells VASP, along our DFT code's patterns of shifts, differed on average by 2.9% in the ions' part of ε33, 3.7% in e33 and 0.6% in C33.", "In 3 doped hafnias, the standard deviation between two or three quasi-random arrangements was 0 to 2% in the monoclinic phase's mean static permittivity, 1 to 5% in the polar one's, 18 to 39% in the tetragonal one's and 7 to 43% in e33.", "In 5 doped zirconias, the standard deviation between two or three quasi-random arrangements was 0 to 1% in the monoclinic phase's mean static permittivity, 1 to 10% in the polar one's, 2 to 7% in the tetragonal one's and 3 to 32% in e33."], "doubts": ["Some of these results are doubtful; see the notes after them."], "phases": {"polar orthorhombic (Pca2₁)": {"mean_static_permittivity": {"r²SCAN+rVV10": 20.5, "r²SCAN": 21.1, "PBEsol": 21.7, "LDA": 20.8}, "static_permittivity_normal_to_the_film": {"r²SCAN+rVV10": 21.9, "r²SCAN": 22.4, "PBEsol": 22.8, "LDA": 21.8}, "static_permittivity_11_22_33": {"r²SCAN+rVV10": [18.2, 21.4, 21.9], "r²SCAN": [18.6, 22.1, 22.4], "PBEsol": [19.3, 23.1, 22.8], "LDA": [18.4, 22.1, 21.8]}, "mean_optical_permittivity": {"r²SCAN+rVV10": 4.69, "r²SCAN": 4.67, "PBEsol": 5.09, "LDA": 5.11}, "e33_C_per_m2": {"r²SCAN+rVV10": -1.17, "r²SCAN": -1.0, "PBEsol": -1.07, "LDA": -1.25}, "e31_C_per_m2": {"r²SCAN+rVV10": -1.04, "r²SCAN": -1.2, "PBEsol": -0.98, "LDA": -0.78}, "e32_C_per_m2": {"r²SCAN+rVV10": -1.45, "r²SCAN": -1.39, "PBEsol": -1.37, "LDA": -1.38}, "e15_C_per_m2": {"r²SCAN+rVV10": -0.09, "r²SCAN": -0.14, "PBEsol": -0.08, "LDA": -0.02}, "e24_C_per_m2": {"r²SCAN+rVV10": 0.68, "r²SCAN": 0.67, "PBEsol": 0.72, "LDA": 0.75}, "d33f_pm_per_V": {"r²SCAN+rVV10": -2.96, "r²SCAN": -2.51, "PBEsol": -2.8, "LDA": -3.15}, "C11_C22_C33_GPa": {"r²SCAN+rVV10": [420, 398, 404], "r²SCAN": [404, 399, 406], "PBEsol": [401, 382, 389], "LDA": [433, 400, 404]}, "C23_C13_C12_GPa": {"r²SCAN+rVV10": [138, 132, 176], "r²SCAN": [137, 125, 167], "PBEsol": [135, 130, 170], "LDA": [144, 146, 188]}, "C44_C55_C66_GPa": {"r²SCAN+rVV10": [94, 92, 133], "r²SCAN": [92, 87, 128], "PBEsol": [87, 85, 125], "LDA": [91, 93, 133]}, "gap_eV": {"r²SCAN+rVV10": 3.8, "r²SCAN": 3.88, "PBEsol": 3.39, "LDA": 3.35, "HSE06": 4.91}, "lattice_constants_A": {"r²SCAN+rVV10": [5.198, 4.986, 5.11], "r²SCAN": [5.214, 4.999, 5.125], "PBEsol": [5.194, 4.986, 5.109], "LDA": [5.147, 4.946, 5.065]}, "what_explains_them_in_r²SCAN+rVV10": {"angles_deg": [89.7, 90.0, 90.0], "volume_per_cation_site_A3": 33.11, "density_g_per_cm3": 10.464, "by_element": {"Gd": {"coordination": 6.4, "bond_A": 2.282, "bader_charge_e": 2.19, "mean_born_charge_e": 4.04, "shift_against_O_pm_per_MV_per_cm": 0.96, "shift_against_O_pm_per_percent_of_strain": -1.78}, "Hf": {"coordination": 6.7, "bond_A": 2.122, "bader_charge_e": 2.72, "mean_born_charge_e": 5.18, "shift_against_O_pm_per_MV_per_cm": 0.7, "shift_against_O_pm_per_percent_of_strain": -0.89}, "O": {"coordination": 3.4, "bond_A": 2.126, "bader_charge_e": -1.37, "mean_born_charge_e": -2.59}}, "mean_stress_in_the_plane_GPa": -4.8, "anions'_mean_polar_shift_A": 0.28, "vacancies'_and_guest_anions'_sites": [{"what": "anion vacancy", "bonded_sites": ["Gd", "Hf", "Hf"], "nearest_dopant_A": 2.0}], "effective_polar_frequency_per_cm": 312, "ions'_part_of_the_permittivity_33": {"linear": 17.2, "between fields of ±1 MV/cm": 17.2}, "with_the_ions_clamped": {"e33_C_per_m2": 0.6, "C33_GPa": 452}, "ions'_part_of_e33_C_per_m2": {"linear": -1.78, "between strains of ±0.5%": -1.78}}}, "tetragonal (P4₂/nmc)": {"orientation": "It has its fourfold axis in the film's plane.", "mean_static_permittivity": {"r²SCAN+rVV10": 39.0, "r²SCAN": 26.3, "PBEsol": 117.7, "LDA": 43.6}, "static_permittivity_normal_to_the_film": {"r²SCAN+rVV10": 50.1, "r²SCAN": 28.1, "PBEsol": 153.5, "LDA": 54.9}, "static_permittivity's_principal_values": {"r²SCAN+rVV10": [20.6, 37.4, 58.9], "r²SCAN": [20.0, 26.0, 32.9], "PBEsol": [21.2, 53.4, 278.7], "LDA": [21.0, 45.1, 64.8]}, "mean_optical_permittivity": {"r²SCAN+rVV10": 4.71, "r²SCAN": 4.66, "PBEsol": 5.13, "LDA": 5.16}, "gap_eV": {"r²SCAN+rVV10": 4.99, "r²SCAN": 4.72, "PBEsol": 4.36, "LDA": 4.3, "HSE06": 6.17}, "lattice_constants_A": {"r²SCAN+rVV10": [5.198, 4.986, 5.1], "r²SCAN": [5.214, 4.999, 5.141], "PBEsol": [5.194, 4.986, 5.096], "LDA": [5.147, 4.946, 5.047]}, "share_of_Hf_and_Zr_with_eight_bonds_of_those_that_vacancies_allow": {"r²SCAN+rVV10": 0.69, "r²SCAN": 0.15, "PBEsol": 0.91, "LDA": 0.99}, "what_explains_them_in_r²SCAN+rVV10": {"angles_deg": [90.7, 89.7, 90.0], "volume_per_cation_site_A3": 33.04, "density_g_per_cm3": 10.486, "by_element": {"Gd": {"coordination": 7.7, "bond_A": 2.335, "bader_charge_e": 2.22, "mean_born_charge_e": 4.05, "shift_against_O_pm_per_MV_per_cm": 1.11}, "Hf": {"coordination": 6.6, "bond_A": 2.127, "bader_charge_e": 2.73, "mean_born_charge_e": 5.23, "shift_against_O_pm_per_MV_per_cm": 2.07}, "O": {"coordination": 3.4, "bond_A": 2.137, "bader_charge_e": -1.37, "mean_born_charge_e": -2.62}}, "mean_stress_in_the_plane_GPa": -3.6, "anions'_mean_tetragonal_shift_along_a_b_c_A": [0.24, 0.01, 0.06], "vacancies'_and_guest_anions'_sites": [{"what": "anion vacancy", "bonded_sites": ["Hf", "Hf", "Hf", "Hf"], "nearest_dopant_A": 4.1}], "effective_polar_frequency_per_cm": 212, "ions'_part_of_the_permittivity_33": {"linear": 45.3, "between fields of ±1 MV/cm": 49.7}}}, "monoclinic (P2₁/c)": {"orientation": "It has its long axis (when stress-free) along the film's normal and its twofold axis in the film's plane.", "mean_static_permittivity": {"r²SCAN+rVV10": 16.7, "r²SCAN": 17.0, "PBEsol": 17.5, "LDA": 16.8}, "static_permittivity_normal_to_the_film": {"r²SCAN+rVV10": 14.5, "r²SCAN": 14.9, "PBEsol": 15.2, "LDA": 14.5}, "static_permittivity's_principal_values": {"r²SCAN+rVV10": [14.2, 17.6, 18.2], "r²SCAN": [14.5, 18.1, 18.5], "PBEsol": [14.9, 18.5, 19.2], "LDA": [14.2, 17.6, 18.5]}, "mean_optical_permittivity": {"r²SCAN+rVV10": 4.55, "r²SCAN": 4.51, "PBEsol": 4.91, "LDA": 4.95}, "gap_eV": {"r²SCAN+rVV10": 4.3, "r²SCAN": 4.39, "PBEsol": 3.85, "LDA": 3.77, "HSE06": 5.45}, "lattice_constants_A": {"r²SCAN+rVV10": [5.198, 4.986, 5.326], "r²SCAN": [5.214, 4.999, 5.354], "PBEsol": [5.194, 4.986, 5.336], "LDA": [5.147, 4.946, 5.284]}, "what_explains_them_in_r²SCAN+rVV10": {"angles_deg": [98.2, 90.1, 90.0], "volume_per_cation_site_A3": 34.16, "density_g_per_cm3": 10.142, "by_element": {"Gd": {"coordination": 6.7, "bond_A": 2.277, "bader_charge_e": 2.19, "mean_born_charge_e": 3.94, "shift_against_O_pm_per_MV_per_cm": 0.41}, "Hf": {"coordination": 6.6, "bond_A": 2.113, "bader_charge_e": 2.71, "mean_born_charge_e": 5.11, "shift_against_O_pm_per_MV_per_cm": 0.41}, "O": {"coordination": 3.4, "bond_A": 2.119, "bader_charge_e": -1.36, "mean_born_charge_e": -2.56}}, "mean_stress_in_the_plane_GPa": -5.6, "vacancies'_and_guest_anions'_sites": [{"what": "anion vacancy", "bonded_sites": ["Hf", "Hf", "Hf"], "nearest_dopant_A": 3.5}], "effective_polar_frequency_per_cm": 351, "ions'_part_of_the_permittivity_33": {"linear": 10.2, "between fields of ±1 MV/cm": 10.2}}}}, "changes": {"from": "HfO2 with Gd on 6.25% of the cation sites and compensating vacancies on 1.56% of the O sites, as a (001) film at 0% biaxial strain", "the polar phase's static permittivity normal to the film": {"r²SCAN+rVV10": -0.4, "r²SCAN": -0.6, "PBEsol": -0.5, "LDA": -0.2, "methods_agree_on_the_sign": "too close to tell"}, "the polar phase's e33, in C/m²": {"r²SCAN+rVV10": 0.25, "r²SCAN": 0.28, "PBEsol": 0.25, "LDA": 0.22, "methods_agree_on_the_sign": "yes"}, "the polar phase's d33 with its plane clamped, in pm/V": {"r²SCAN+rVV10": 0.74, "r²SCAN": 0.81, "PBEsol": 0.78, "LDA": 0.7, "methods_agree_on_the_sign": "yes"}, "the tetragonal phase's static permittivity normal to the film, with its fourfold axis in the film's plane": {"r²SCAN+rVV10": 19.8, "r²SCAN": -2.5, "PBEsol": 120.6, "LDA": 22.6, "methods_agree_on_the_sign": "no", "note": "In at least one method the other case's tetragonal cell is far from its pure phase."}, "the monoclinic phase's static permittivity normal to the film, with its long axis (when stress-free) along the film's normal and its twofold axis in the film's plane": {"r²SCAN+rVV10": -0.2, "r²SCAN": -0.2, "PBEsol": -0.2, "LDA": -0.1, "methods_agree_on_the_sign": "too close to tell"}}, "r²SCAN+rVV10_structure_of_the_polar_phase": {"cell_A": [[10.397, 0.0, 0.0], [0.0, 9.972, 0.0], [0.008, 0.056, 10.22]], "fractional_positions": {"Gd": "0.9890 0.9964 0.9961; 0.7615 0.4939 0.7447", "Hf": "0.9840 0.9903 0.5012; 0.0193 0.7553 0.7484; 0.0195 0.7584 0.2494; 0.9846 0.4895 0.9996; 0.9846 0.4893 0.4969; 0.0152 0.2594 0.7497; 0.0182 0.2616 0.2520; 0.7647 0.9850 0.7456; 0.7683 0.9942 0.2541; 0.7392 0.7682 0.0180; 0.7350 0.7604 0.4959; 0.7672 0.4904 0.2501; 0.7333 0.2585 0.0023; 0.7339 0.2556 0.4984; 0.4835 0.9916 0.9973; 0.4822 0.9931 0.4967; 0.4984 0.7642 0.7414; 0.5150 0.7593 0.2483; 0.4858 0.4890 0.0042; 0.4864 0.4869 0.5034; 0.5164 0.2546 0.7517; 0.5169 0.2590 0.2506; 0.2604 0.9921 0.7498; 0.2665 0.9915 0.2485; 0.2347 0.7562 0.9995; 0.2319 0.7578 0.4975; 0.2688 0.4869 0.7506; 0.2690 0.4908 0.2528; 0.2331 0.2627 0.0046; 0.2335 0.2579 0.5004", "O": "0.8572 0.8412 0.8701; 0.8812 0.8476 0.6240; 0.8709 0.8539 0.3768; 0.8769 0.8492 0.1340; 0.9397 0.5899 0.8211; 0.8218 0.5901 0.5485; 0.9380 0.5852 0.3095; 0.8108 0.5856 0.0564; 0.8742 0.3415 0.8791; 0.8828 0.3508 0.6216; 0.8679 0.3537 0.3749; 0.8820 0.3575 0.1276; 0.9304 0.0832 0.7938; 0.8106 0.0805 0.5611; 0.9354 0.0903 0.3206; 0.8086 0.0936 0.0795; 0.6162 0.8616 0.8732; 0.6264 0.8910 0.6240; 0.6163 0.8936 0.3752; 0.6304 0.9023 0.1269; 0.5835 0.6460 0.5945; 0.6857 0.6638 0.3151; 0.5706 0.6595 0.0696; 0.6137 0.3876 0.8792; 0.6262 0.3813 0.6195; 0.6199 0.3974 0.3742; 0.6322 0.3948 0.1271; 0.6788 0.1469 0.8277; 0.5662 0.1538 0.5722; 0.6813 0.1608 0.3216; 0.5604 0.1620 0.0699; 0.3638 0.8552 0.8722; 0.3771 0.8561 0.6195; 0.3668 0.8534 0.3717; 0.3862 0.8544 0.1210; 0.4510 0.5885 0.8236; 0.3261 0.5941 0.5753; 0.4368 0.5909 0.3255; 0.3204 0.5899 0.0730; 0.3685 0.3538 0.8759; 0.3821 0.3519 0.6263; 0.3710 0.3544 0.3779; 0.3812 0.3536 0.1280; 0.4327 0.0833 0.8160; 0.3149 0.0893 0.5696; 0.4342 0.0891 0.3190; 0.3163 0.0870 0.0662; 0.1225 0.8845 0.8666; 0.1315 0.8950 0.6211; 0.1181 0.8960 0.3746; 0.1408 0.8872 0.1288; 0.1917 0.6555 0.8180; 0.0702 0.6571 0.5689; 0.1853 0.6589 0.3214; 0.0645 0.6624 0.0660; 0.1207 0.3951 0.8764; 0.1343 0.3953 0.6270; 0.1212 0.3959 0.3763; 0.1340 0.4050 0.1277; 0.1780 0.1557 0.8278; 0.0660 0.1619 0.5668; 0.1867 0.1613 0.3205; 0.0715 0.1747 0.0795"}}, "notes_on_the_results": {"doubts": ["In r²SCAN+rVV10 and r²SCAN the tetragonal cell has distorted with the cell's own period, and only 15 to 69% of the Hf and Zr that could have eight bonds keep them. That can halve its permittivity. The other methods are in a less distorted form.", "The methods disagree widely on the tetragonal phase's mean static permittivity: from 26.3 to 117.7.", "The tetragonal phase's atoms moved further after its cell was relaxed, which leaves a stress of 0.8 GPa in r²SCAN+rVV10."]}, "run_times": ["one phase's search with PET-MAD, and its r²SCAN+rVV10 relaxations in our DFT code, 3 runs (95 atoms): 1,047 to 1,539 s each on 4 vCPUs (AMD EPYC).", "one phase's search with PET-MAD, and its r²SCAN+rVV10 relaxations in our DFT code, 3 runs (95 atoms): 1,189 to 1,769 s each on 8 vCPUs (AMD EPYC).", "one phase's r²SCAN+rVV10 relaxations in our DFT code as a clamped film, with starts and steps from PET-MAD, 3 runs (95 atoms): 400 to 736 s each on 8 vCPUs (Intel Xeon).", "r²SCAN+rVV10 relaxations and responses to fields and strains, for 3 phases, in our DFT code (95 atoms): 6,787 s on 16 vCPUs (Intel Xeon).", "the phases relaxed again in r²SCAN, in our DFT code, with steps from PET-MAD (95 atoms): 439 s on 8 vCPUs (Intel Xeon).", "r²SCAN relaxations and responses to fields and strains, for 3 phases, in our DFT code (95 atoms): 3,037 s on 16 vCPUs (Intel Xeon).", "the phases relaxed again in PBEsol, in our DFT code, with steps from PET-MAD (95 atoms): 211 s on 8 vCPUs (AMD EPYC).", "PBEsol relaxations and responses to fields and strains, for 3 phases, in our DFT code (95 atoms): 1,340 s on 16 vCPUs (AMD EPYC).", "the phases relaxed again in LDA, in our DFT code, with steps from PET-MAD (95 atoms): 513 s on 8 vCPUs (Intel Xeon).", "LDA relaxations and responses to fields and strains, for 3 phases, in our DFT code (95 atoms): 2,631 s on 16 vCPUs (Intel Xeon).", "HSE06 single points in our DFT code, with a search for lower electronic states (95 atoms): 1,160 s on 16 vCPUs (AMD EPYC)."]}